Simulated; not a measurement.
{"formula": "Y12Ni6Ga", "space_group": "Im-3", "property": "relaxed structure and formation energy", "method": {"name": "r²SCAN", "program": "dft", "known_error": "On alloys and other crystals with few anions or none in our tests, it missed measured formation enthalpies by 0.05 eV per atom and volumes by 1.5% on average. Its competing phases and elements may have used any of our builds. Put on one zero, their energies agreed within 0.13 meV per atom in nine of ten, but about one magnetic run in fifty ended in another state."}, "notes": ["A learned potential took the relaxation's first steps, and DFT finished it. No distortion of lower symmetry was looked for, except any that an order of spins or orbitals brings, so the crystal may be unstable against one.", "The hull is built from a list of measured and predicted phases of these elements, in the same method. Most of those were relaxed by a learned potential and then loosely by DFT, which in a few left the potential's cell as it was.", "In our tests the cohesive energies of 22 transition metals missed by 0.4 eV per atom on average, and a compound carries its elements' errors in proportion.", "The states at the Fermi level are averaged over about 0.1 eV.", "The formation energy is relative to hcp Y (ferromagnetic in r²SCAN, unlike the real metal; the moments lower that metal by about 40 meV per Y atom), ferromagnetic fcc Ni and α-Ga.", "Our list of phases has no other structure of this formula, so none was compared."], "caution": "Some of these results are doubtful; see the notes after them.", "structure": {"cell": {"a": 9.674}, "sites": [["Y", "24g", 0, 0.1877, 0.3014], ["Ni", "12e", 0.1212, 0, 0.5], ["Ga", "2a", 0, 0, 0]], "relaxed_in": "r²SCAN", "before_relaxation": {"source": "a calculated one from the Alexandria database", "space_group": "Im-3", "cell": {"a": 9.697}, "sites": [["Y", "24g", 0, 0.1868, 0.3005], ["Ni", "12e", 0.1231, 0, 0.5], ["Ga", "2a", 0, 0, 0]]}}, "values": {"formation_energy_eV_per_atom": -0.325, "energy_above_hull_meV_per_atom": 6, "cohesive_energy_eV_per_atom": 4.55, "band_gap_eV": 0.0, "states_at_fermi_level_per_eV_per_atom": 0.9, "unenhanced_sommerfeld_coefficient_mJ_per_K2_per_mol_of_atoms": 2.13, "density_g_per_cm3": 5.46, "volume_Å3_per_atom": 23.82, "magnetic_order": "ferromagnetic", "kind_of_order_is_decided_in_this_method": false, "net_moment_μB_per_formula_unit": 1.74, "dimensions_of_bonding": 3, "is_polar": false, "nearest_neighbours_Å": {"Ni–Ni": 2.35, "Y–Ni": 2.67, "Y–Ga": 3.44}, "neighbours": {"Y": "3 Ni (1 at 2.67 and 2 at 2.89 Å), 1 Ga at 3.44 Å and 9 Y (4 at 3.58, 4 at 3.61 and 1 at 3.63 Å) [1 more Ni at 3.49 Å]", "Ni": "1 Ni at 2.35 Å and 6 Y (2 at 2.67 and 4 at 2.89 Å)", "Ga": "12 Y at 3.44 Å [icosahedron]"}, "lowest_mixture_of_other_formulas": [{"formula": "Y3Ni", "space_group": "Pnma", "share_of_atoms": 0.474, "formation_energy_eV_per_atom": -0.206, "structure_is_from": "the Materials Project"}, {"formula": "YNi", "space_group": "Pnma", "share_of_atoms": 0.395, "formation_energy_eV_per_atom": -0.374, "structure_is_from": "the Materials Project"}, {"formula": "Y3Ga2", "space_group": "I4/mcm", "share_of_atoms": 0.132, "formation_energy_eV_per_atom": -0.653, "structure_is_from": "the Materials Project"}], "energy_above_that_mixture_meV_per_atom": 6}, "notes_on_the_results": {"notes": ["The relaxed crystal is itself among the listed phases, one from Alexandria.", "The magnetic order is undecided, since the lowest states are too close to rank with confidence. DFT often gives a metal weak moments that the real one lacks, so this one's may not be real."]}, "run_times": {"relaxation_and_ground_state": ["The learned potential PET-OMat, first guess at the structure, which DFT may not use (19 atoms): 7 s on 4 vCPUs (AMD EPYC).", "r²SCAN single point, 3 runs (19 atoms): from 14 s (5×5×5 k-mesh, light settings) to 25 s (6×6×6 k-mesh) on 4 vCPUs (AMD EPYC), summing to 64 s.", "r²SCAN single point, 9 runs (spin-polarised): from 12 s to 88 s (both of those: 19 atoms, 5×5×5 k-mesh, light settings) on 16 vCPUs, summing to 4.6 min.", "r²SCAN relaxation (19 atoms, 5×5×5 k-mesh, spin-polarised, 5 steps): 23 s on 16 vCPUs (Intel Xeon).", "r²SCAN single point with band energies (19 atoms, 6×6×6 k-mesh, bands at 35 k-points, spin-polarised): 31 s on 16 vCPUs (Intel Xeon).", "Together these used 92 vCPU-minutes."]}}